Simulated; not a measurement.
{"series": "Knocking atoms off bare TiN(100), then modified (added H: 4 in the cell, or 5.6 per nm²), along the normal", "what_changes": "the kicked atoms", "about": "These values are gathered from the members' own records, and the series may have further members that aren't given here. A pair of members is compared in the methods that have both. The methods disagree on it if two put it in opposite orders, each by more than any stated margin, and it's otherwise too close to tell if one is within that margin. Signs are counted likewise. A percentage is null where the mean size is within the margin. Agreement between methods doesn't show that they're right.", "quantities": [{"quantity": "the least kick that takes it off, in eV", "methods_and_checks": ["Molecular dynamics in r²SCAN in VASP, on few k-points, with each threshold found to within 3%. Where surfaces are compared, each has one site, chosen for its few bonds to the host, and beside a foreign atom if any is. It needn't be the easiest site. A group's atoms all get the same velocity, and the threshold for a recoil of just one of them could be quite different. A sample was searched again in other functionals. Three thresholds in r²SCAN were checked against electron-beam damage. A threshold's largest part is the energy to free an atom, which was checked by 24 elements' cohesive energies, without zero-point or spin–orbit terms. In r²SCAN those are a mean of 0.36 eV (6%) off, and the differences between elements 0.51 eV (25%), of which 94% have the right sign. The three thresholds meet the marks that were set beforehand, and those differences miss theirs, of 20%. Neither check has a surface of this sort, so it's unchecked."], "members": [{"member": "NH₂ from atom 59, with 2 bonds to Ti", "r²SCAN": 3.93}, {"member": "TiH from atom 51, with 5 bonds to H and N", "r²SCAN": 8.41}, {"member": "TiH from atom 52, with 7 bonds to N and Ti", "note": "TiH leaves.", "r²SCAN": 8.66}]}, {"quantity": "the frozen removal energy, in eV", "methods_and_checks": ["In VASP, on few k-points. The energy to take the kicked atoms far away with every atom frozen, theirs and the slab's, as single points on the r²SCAN structure. The slab and the free atoms are each neutral, and each the lowest that a few starting spins led to. The other methods start from r²SCAN's electronic states, and only rVV10 has long-range dispersion. Nothing relaxes, so it's more than a desorption energy. It can't be measured."], "members": [{"member": "NH₂ from atom 59, with 2 bonds to Ti", "r²SCAN": 4.04, "r²SCAN+rVV10": 4.19, "PBEsol": 4.29, "RPBE": 3.51}, {"member": "TiH from atom 51, with 5 bonds to H and N", "r²SCAN": 7.8, "r²SCAN+rVV10": 8.13, "PBEsol": 9.05, "RPBE": 7.16}, {"member": "TiH from atom 52, with 7 bonds to N and Ti", "r²SCAN": 8.78, "r²SCAN+rVV10": 9.13, "PBEsol": 10.25, "RPBE": 8.05}], "agreement": {"margin": 0.1, "all methods": {"on_each_member's_sign": {"agree": 3, "disagree": 0}, "on_each_pair's_order": {"agree": 3, "disagree": 0}}, "r²SCAN+rVV10 against r²SCAN": {"on_each_member's_sign": {"agree": 3, "disagree": 0}, "on_each_pair's_order": {"agree": 3, "disagree": 0}, "mean_difference": 0.277, "mean_absolute_difference_as_percent_of_the_mean_size": 4.0, "mean_absolute_difference_in_changes_between_members_as_percent_of_their_mean_size": 4.2}, "PBEsol against r²SCAN": {"on_each_member's_sign": {"agree": 3, "disagree": 0}, "on_each_pair's_order": {"agree": 3, "disagree": 0}, "mean_difference": 0.99, "mean_absolute_difference_as_percent_of_the_mean_size": 14.4, "mean_absolute_difference_in_changes_between_members_as_percent_of_their_mean_size": 25.7}, "RPBE against r²SCAN": {"on_each_member's_sign": {"agree": 3, "disagree": 0}, "on_each_pair's_order": {"agree": 3, "disagree": 0}, "mean_difference": -0.633, "mean_absolute_difference_as_percent_of_the_mean_size": 9.2, "mean_absolute_difference_in_changes_between_members_as_percent_of_their_mean_size": 4.2}}}]}